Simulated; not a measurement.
{"formula": "CsLi2P", "space_group": "R-3m", "property": "relaxed structure and formation energy", "method": {"name": "r²SCAN+rVV10", "program": "dft"}, "notes": ["A learned potential took the relaxation's first steps, and DFT finished it. No distortion of lower symmetry was looked for, except any that an order of spins or orbitals brings, so the crystal may be unstable against one.", "The hull is built from a list of measured and predicted phases of these elements, in the same method. Most of those were relaxed by a learned potential and then loosely by DFT, which in a few left the potential's cell as it was.", "The formation energy is relative to bcc Cs, bcc Li and black P (measured enthalpies usually start from red P or else from white P, which lies higher)."], "caution": "Some of these results are doubtful; see the notes after them.", "values": {"formation_energy_eV_per_atom": -0.662, "energy_above_hull_meV_per_atom": 0, "cohesive_energy_eV_per_atom": 2.55, "band_gap_eV": 0.95, "gap_is_direct": true, "least_direct_gap_eV": 0.95, "density_g_per_cm3": 2.94, "volume_Å3_per_atom": 25.07, "magnetic_order": "none", "dimensions_of_bonding": 3, "is_polar": false, "nearest_neighbours_Å": {"Li–P": 2.52, "Cs–Li": 3.3}, "neighbours": {"Cs": "8 Li (2 at 3.30 and 6 at 3.78 Å, the nearest two 180° apart) and 6 P at 3.96 Å", "Li": "3 P at 2.52 Å, 3 Li at 2.55 Å and 4 Cs (1 at 3.30 and 3 at 3.78 Å)", "P": "6 Li at 2.52 Å and 6 Cs at 3.96 Å [PLi₆Cs₆ icosahedron]"}, "lowest_mixture_of_other_formulas": [{"formula": "Li3P", "space_group": "P6_3/mmc", "share_of_atoms": 0.5, "formation_energy_eV_per_atom": -0.792, "structure_is_from": "the Materials Project"}, {"formula": "Cs2LiP", "space_group": "Cmcm", "share_of_atoms": 0.5, "formation_energy_eV_per_atom": -0.517, "structure_is_from": "Alexandria"}], "energy_above_that_mixture_meV_per_atom": -8}, "structure": {"cell": {"a": 4.345, "c": 18.404}, "sites": [["Cs", "3a", 0, 0, 0], ["Li", "6c", 0, 0, 0.1795], ["P", "3b", 0, 0, 0.5]], "relaxed_in": "r²SCAN+rVV10", "before_relaxation": {"source": "a calculated one from the Alexandria database", "space_group": "R-3m", "cell": {"a": 4.387, "c": 18.655}, "sites": [["Cs", "3a", 0, 0, 0], ["Li", "6c", 0, 0, 0.1789], ["P", "3b", 0, 0, 0.5]]}}, "notes_on_the_results": {"notes": ["Through its 3 P, Li shares edges with 3 Li, and corners with 9 Li (Li–P–Li 119 to 180°). That count leaves out Cs.", "Another structure of this formula, one from Alexandria in space group Pmmn, lies 2 meV per atom below the crystal, which counts as a tie, and has nearly the same volume.", "No moments survive from a start with parallel spins.", "The band gap is direct, at Γ.", "At its size, the gap in r²SCAN+rVV10 is typically 20 to 40% too narrow, by our tests, and can be under half the real one."], "on_the_method": {"known_error": "On compounds with a large volume per atom in our tests, it missed measured formation enthalpies by 0.06 eV per atom and volumes by 1.7% on average. Its competing phases and elements may have used any of our builds. Put on one zero, their energies agreed within 0.13 meV per atom in nine of ten, but about one magnetic run in fifty ended in another state."}}, "run_times": {"relaxation_and_ground_state": ["The learned potential PET-MAD, first guess at the structure, which DFT may not use (4 atoms): 8 s on 4 vCPUs (AMD EPYC).", "r²SCAN+rVV10 single point, 2 runs (4 atoms): 6 s (392 k-points) and 8 s (108 k-points, spin-polarised) on 4 vCPUs (Intel Xeon).", "r²SCAN+rVV10 relaxation (4 atoms, 196 k-points, 5 steps): 13 s on 4 vCPUs (Intel Xeon).", "r²SCAN+rVV10 single point with band energies, 2 runs (4 atoms, 196 k-points): 5 s (bands at 7 k-points) and 9 s (bands at 150 k-points) on 4 vCPUs (Intel Xeon).", "Together these used 3.3 vCPU-minutes."]}}